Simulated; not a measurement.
{"formula": "C13H16N2O2", "space_group": "Cc", "property": "refractive index and optical absorption", "method": {"name": "r²SCAN+rVV10 by independent particles, moved to HSE06's gap, without excitons, local fields, phonons or spin–orbit coupling", "program": "dft", "known_error": "In our tests on three crystals of molecules or rare-gas atoms the refractive index was 6 to 9% too high, partly because their relaxed cells are denser than the measured ones."}, "notes": ["The onsets rest on HSE06's gap, which is too narrow in such crystals, and leave out excitons, which lower a real edge and so take back much of that error, or reverse it. In our two tests, that gap lay 0.3 and 0.4 eV above the measured edge of absorption.", "Coordinates of k are in the reciprocal axes of the conventional cell.", "The remaining notes are on the crystal's structure and ground state.", "In a crystal of molecules, the gap in r²SCAN+rVV10 was typically 35 to 45% narrower than by G₀W₀ in our tests."], "structure": {"cell": {"a": 18.077, "b": 5.048, "c": 12.788, "beta": 102.32}, "sites": [["C", "4a", 0, -0.0124, 0], ["C", "4a", 0.0152, 0.1353, 0.6945], ["C", "4a", 0.0848, 0.0574, 0.0197], ["C", "4a", 0.1002, 0.0702, 0.7137], ["C", "4a", 0.1303, 0.106, 0.6117], ["C", "4a", 0.2253, 0.4087, 0.4073], ["C", "4a", 0.2481, 0.4063, 0.3098], ["C", "4a", 0.2576, 0.4107, 0.9849], ["C", "4a", 0.3001, 0.4109, 0.7892], ["C", "4a", 0.3112, 0.2248, 0.967], ["C", "4a", 0.331, 0.2219, 0.866], ["C", "4a", 0.3449, 0.0533, 0.0587], ["C", "4a", 0.474, 0.4724, 0.6026], ["H", "4a", 0.1051, 0.0277, 0.946], ["H", "4a", 0.0919, 0.2688, 0.039], ["H", "4a", 0.1079, 0.1364, 0.2403], ["H", "4a", 0.1264, 0.3163, 0.5893], ["H", "4a", 0.1321, 0.1939, 0.778], ["H", "4a", 0.1904, 0.054, 0.6257], ["H", "4a", 0.1846, 0.2653, 0.4236], ["H", "4a", 0.2269, 0.2575, 0.2499], ["H", "4a", 0.243, 0.4101, 0.0627], ["H", "4a", 0.3197, 0.4154, 0.7149], ["H", "4a", 0.3712, 0.0176, 0.764], ["H", "4a", 0.4015, 0.1553, 0.4647], ["H", "4a", 0.4677, 0.3993, 0.4329], ["H", "4a", 0.4928, 0.2783, 0.9772], ["H", "4a", 0.5068, 0.1534, 0.1755], ["H", "4a", 0.4923, 0.4066, 0.2651], ["O", "4a", 0.3293, 0.0869, 0.1477], ["O", "4a", 0.381, 0.0435, 0.8438], ["N", "4a", 0.394, 0.1348, 0.541], ["N", "4a", 0.4275, 0.297, 0.623]], "relaxed_in": "r²SCAN+rVV10", "starting_structure": "a measured one from the Crystallography Open Database"}, "values": {"refractive_index_at_long_wavelengths": 1.75, "electronic_permittivity": 3.07, "refractive_index_at_589_nm": 1.81, "refractive_index_at_589_nm_by_polarisation": {"at 36° from a": 1.75, "along b": 1.83, "at 23° from c": 1.83}, "birefringence_at_long_wavelengths": 0.077, "birefringence_at_589_nm": 0.078, "abbe_number": 19, "onset_of_direct_absorption_at_1_per_μm_eV": 4.02, "onset_above_band_gap_eV": 0.0, "onset_of_direct_absorption_at_10_per_μm_eV": 4.08, "direct_absorption_at_589_nm_per_μm": 0, "efficiency_of_an_ideal_solar_cell_0.5_μm_thick_by_direct_absorption_percent": 0.0}, "ground_state": {"method": "r²SCAN+rVV10", "program": "dft", "energy_above_hull_meV_per_atom": 169, "magnetic_order": "none"}, "notes_on_the_results": {"notes": ["Every transition is moved up by 0.79 eV, which makes the least direct gap 4.02 eV, as in HSE06. That is also its band gap.", "The transition across r²SCAN+rVV10's least direct gap, at the zone-boundary point k = (0.5, 0.5, 0), is weak: its Kane energy 2|p|²/m is 0.51 eV, as a mean over polarisations. The first transition at that point whose mean Kane energy is 1 eV or more lies 0.35 eV higher. But absorption is strong just above that gap, so the transition across the least direct gap doesn't describe the edge.", "Some polarisation reaches 1 per μm at 4.02 eV, and at 4.13 eV all of them do, a spread of 0.11 eV. The first polarisation lies along c and the last at 5° from a, 85° apart.", "Up to 11 eV, the mean ε₂, smoothed by 0.1 eV, has peaks of 4.2 at 4.5 eV, 3.0 at 5.8 eV, 2.0 at 6.5 eV and 0.80 at 8.1 eV.", "The remaining notes are on the crystal's structure and ground state.", "Its volume ends 8% smaller than in the measured structure from which it began. The calculation leaves out thermal and zero-point expansion."]}, "run_times": {"this_property": ["HSE06 single point with band energies (66 atoms, 10 k-points, bands at 4 k-points): 34 s on 16 vCPUs (AMD EPYC).", "r²SCAN+rVV10 single point with independent-particle optics (66 atoms, 36 k-points, 237 bands, k·p interpolation between the k-points): 44 s on 16 vCPUs (AMD EPYC).", "r²SCAN+rVV10 single point with independent-particle optics (66 atoms, 36 k-points, 1 k-point for the optics, 89 empty bands): 44 s on 16 vCPUs (AMD EPYC).", "Together these used 33 vCPU-minutes."]}}